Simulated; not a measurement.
{"formula": "Fe5(PO4)4", "space_group": "P-1", "property": "altermagnetism and spin splitting", "method": {"name": "r²SCAN+U (U = 2.5 eV on Fe)", "program": "dft", "known_error": "Its classing of a given order agreed with a second analysis for all 137 antiferromagnets in our tests, so it is as sure as the calculated order and structure."}, "notes": ["These values belong to the calculated collinear order, which may well not be the real one, and another order would have others.", "The remaining notes are on the crystal's structure and ground state.", "In our tests on oxides, the gap in r²SCAN with a U missed measured ones by 0.5 eV on average, and was about as often too wide as too narrow.", "r²SCAN+U can choose the wrong magnetic order, or give one to a crystal that really has none."], "structure": {"cell": {"a": 5.126, "b": 7.943, "c": 8.26, "alpha": 111.87, "beta": 91.4, "gamma": 101.01}, "sites": [["Fe", "1a", 0, 0, 0], ["Fe", "2i", 0.1069, 0.2432, 0.7712], ["Fe", "2i", 0.3506, 0.5827, 0.3339], ["P", "2i", 0.1444, 0.2029, 0.4316], ["P", "2i", 0.3615, 0.6949, 0.9791], ["O", "2i", 0.0634, 0.0194, 0.2705], ["O", "2i", 0.0877, 0.751, 0.4564], ["O", "2i", 0.2147, 0.6626, 0.1329], ["O", "2i", 0.2349, 0.8208, 0.9198], ["O", "2i", 0.2759, 0.3556, 0.3752], ["O", "2i", 0.3328, 0.502, 0.8288], ["O", "2i", 0.3363, 0.2243, 0.9588], ["O", "2i", 0.34, 0.1806, 0.5675]], "relaxed_in": "r²SCAN+U (U = 2.5 eV on Fe)", "starting_structure": "a calculated one from the Materials Project"}, "values": {"is_altermagnet": false, "largest_spin_moment_within_a_sphere_μB": 4.01}, "ground_state": {"method": "r²SCAN+U", "program": "dft", "energy_above_hull_meV_per_atom": 20, "magnetic_order": "antiferromagnetic"}, "notes_on_the_results": {"notes": ["In the calculated order, spins are parallel out to 3.16 Å, and opposed in all of the Fe2–Fe3 pairs at 3.19 Å and in all of the Fe3–Fe3 pairs at 3.85 Å. An element's sites are numbered as they come in the structure. The real crystal's pattern can be another.", "It isn't an altermagnet, since a translation takes one spin's atoms to the other's, which makes the two spins' bands the same at every k-point. None of the orders that were searched is one."]}}